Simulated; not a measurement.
{"formula": "BaAgAs", "space_group": "I4_1md", "property": "orbital make-up of the electronic states", "method": {"name": "r²SCAN+rVV10, with Löwdin's projections of the states", "program": "our DFT code", "known_error": "In our tests on 61 crystals, our DFT code and VASP agreed within 0.05 eV on a centre and 1 point on a share nine times in ten, but another choice of orbitals often changes a share by 10 to 60% of itself, and typically moves a centre by 0.1 eV, or by 0.3 for an early metal's d and 0.7 for a metal's p."}, "notes": ["Our DFT code projects the states on free atoms' orbitals, made orthogonal by Löwdin's method, and our own script averages over energy, so counts and shares are approximate.", "A shell's centre is the mean energy of the middle 80% of its filled states, over all its element's atoms, and its marks are the means around their 10% and 90% points. Its count includes its share of the bonds, so a formally empty shell has one too.", "Energies are from the valence-band top, and states are counted down to −12 eV, or −17 for Ba 5p, As 4s and As 4p. A shell may have gaps between its marks, so its centre is a mean and needn't be a level. Weight in a distant band can pull a mark far out, and the centre too.", "The shares of the highest filled and the lowest empty state are means over any states that are degenerate with them. Those within 0.3 eV can differ, since a flatter band nearby can outweigh that state.", "The rest of the states lies in shells that aren't named, such as most elements' outer s, or in no orbital, as between the atoms. At the lowest empty state it is so large that the named shells are a poor description. Most metals' empty p shells aren't projected on, so their neighbours' counts and shares take in part of that weight.", "The empty d shell of Ba is projected on for the shares, and not for the counts.", "The d shell of Ba is wide enough to take in part of the neighbours' states, so its weight in the filled states can be too high.", "These states are calculated without spin–orbit coupling, which would split Ba 5p."], "caution": "Some of these results are doubtful; see the notes after them.", "structure": {"cell": {"a": 4.553, "c": 15.864}, "sites": [["Ba", "4a", 0, 0, 0], ["Ag", "4a", 0, 0, 0.4156], ["As", "4a", 0, 0, 0.5825]], "relaxed_in": "r²SCAN+rVV10", "starting_structure": "a calculated one from the Alexandria database"}, "values": {"filled_shells": {"Ba 5p": {"electrons_per_atom": 6.0, "centre_eV": -13.45, "lower_mark_eV": -13.7, "upper_mark_eV": -12.9}, "Ag 4d": {"electrons_per_atom": 9.8, "centre_eV": -4.82, "lower_mark_eV": -5.3, "upper_mark_eV": -3.9}, "As 4s": {"electrons_per_atom": 1.8, "centre_eV": -10.25, "lower_mark_eV": -11.0, "upper_mark_eV": -7.2}, "As 4p": {"electrons_per_atom": 4.6, "centre_eV": -1.91, "lower_mark_eV": -4.9, "upper_mark_eV": -0.5}}, "shares_within_0.3_eV_of_the_valence_band_top_percent": {"As 4p": 65, "Ba 5d": 19, "Ag 4d": 12, "the rest": 3}, "shares_within_0.3_eV_of_the_conduction_band_bottom_percent": {"Ba 5d": 28, "As 4s": 19, "As 4p": 13, "Ag 4d": 6, "the rest": 34}, "shares_of_the_highest_filled_state_percent": {"As 4p": 69, "Ba 5d": 16, "Ag 4d": 14, "the rest": 2}, "shares_of_the_lowest_empty_state_percent": {"Ba 5d": 26, "As 4s": 24, "Ag 4d": 6, "As 4p": 4, "the rest": 41}}, "ground_state": {"method": "r²SCAN+rVV10", "program": "our DFT code", "energy_above_hull_meV_per_atom": 42, "magnetic_order": "none"}, "notes_on_the_results": {"notes": ["The highest energy at which Ba 5p holds most of the states is −13.22 eV, and the next band begins 2.30 eV above that.", "At the conduction-band bottom the band is so light that few k-points lie near it, so the shares within 0.3 eV of it may be off by 10 points.", "The remaining notes are on the crystal's structure and ground state.", "The crystal lies 42 meV per atom above another structure of this formula, a measured one (COD 7209304) in space group P6_3/mmc.", "In r²SCAN+rVV10, a gap as narrow as this crystal's is often half the real one, or less."]}, "run_times": {"this_property": ["Our DFT code, r²SCAN+rVV10 single point with density of states, 2 runs (6 atoms, 7×7×7 k-mesh, 13×13×13 k-mesh for the density of states): 22 to 24 s each on 16 vCPUs (AMD EPYC).", "Of these, the runs added for the analysis of the shells (methods run: r²SCAN+rVV10) used 6.4 vCPU-minutes.", "Of these, the runs added for the analysis of the band edges (methods run: r²SCAN+rVV10) used 5.9 vCPU-minutes.", "A calculation may also rest on runs that weren't added for it."]}}